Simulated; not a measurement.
{"formula": "Cs2CuPdO4", "space_group": "Amm2", "property": "electric field gradients and quadrupole couplings", "method": {"name": "r²SCAN+U (U = 3 eV on Cu)", "program": "dft", "known_error": "In our tests on 74 crystals, none a known magnet or with a U, 83 quadrupole couplings lay typically 10% from the measured ones, but small ones can be far off, and in four salts with nearly degenerate d orbitals Fe's Mössbauer splittings were mostly 1.6 to 3 times too large."}, "notes": ["The gradients are for atoms at rest. Vzz is the tensor's principal value of largest size. A coupling is the size of eQVzz/h, for the isotope's tabulated quadrupole moment Q (Stone, IAEA, INDC(NDS)-0833, 2021). A site's number counts its element's sites in the structure's order.", "The gradients are those of the magnetic state, whose order, uneven filling of the orbitals or slight distortion can give a site a gradient or an asymmetry that the structure's symmetry forbids. Where it makes a site's atoms differ, the largest is given. An NQR line leaves out the hyperfine field of that order, which would split it.", "The remaining notes are on the crystal's structure and ground state.", "r²SCAN+U can choose the wrong magnetic order, or give one to a crystal that really has none."], "caution": "Some of these results are doubtful; see the notes after them.", "structure": {"cell": {"a": 5.704, "b": 5.267, "c": 12.265}, "sites": [["Cs", "2a", 0, 0, 0], ["Cs", "2b", 0.5, 0, 0.3729], ["Cu", "2a", 0, 0, 0.685], ["Pd", "2b", 0.5, 0, 0.681], ["O", "4c", 0.2293, 0, 0.5812], ["O", "4c", 0.2364, 0, 0.7851]], "relaxed_in": "r²SCAN+U (U = 3 eV on Cu)", "starting_structure": "a calculated one from the Open Quantum Materials Database"}, "values": {"sites": {"Cs1": {"Vzz_1e21_V_per_m2": 8.14, "asymmetry": 0.51, "isotope": "133Cs", "quadrupole_coupling_size_MHz": 0.675, "highest_NQR_line_MHz": 0.141}, "Cs2": {"Vzz_1e21_V_per_m2": 3.99, "asymmetry": 0.44, "isotope": "133Cs", "quadrupole_coupling_size_MHz": 0.331, "highest_NQR_line_MHz": 0.069}, "Cu": {"Vzz_1e21_V_per_m2": -8.54, "asymmetry": 0.18, "Vzz_axis": "along b", "isotope": "63Cu", "quadrupole_coupling_size_MHz": 45.4, "highest_NQR_line_MHz": 22.8}, "Pd": {"Vzz_1e21_V_per_m2": null}, "O1": {"Vzz_1e21_V_per_m2": 6.15, "asymmetry": 0.99, "isotope": "17O", "quadrupole_coupling_size_MHz": 3.81, "highest_NQR_line_MHz": 1.01}, "O2": {"Vzz_1e21_V_per_m2": 5.47, "asymmetry": 0.97, "isotope": "17O", "quadrupole_coupling_size_MHz": 3.39, "highest_NQR_line_MHz": 0.9}}}, "ground_state": {"method": "r²SCAN+U", "program": "dft", "energy_above_hull_meV_per_atom": 61, "magnetic_order": "ferromagnetic", "kind_of_order_is_decided_in_this_method": false}, "notes_on_the_results": {"notes": ["In 10²¹ V/m², Vzz comes out as +7.97 (asymmetry 0.10) at Pd. That isn't given as a value, since it's what is left of large parts that cancel, on which our codes have disagreed.", "By Löwdin's projections, Cu's d orbitals hold 9.17 electrons, and dxy + dx²−y² − (dxz + dyz)/2 − dz² is −0.65, with z along the axis of Vzz. These counts move charge from anions to cations, so they compare only between sites with like neighbours, and to about 0.03 electron. A positive imbalance makes Vzz more positive, but uneven p orbitals, which aren't counted, often outweigh it.", "At Cs1, Cs2, O1 and O2, a coarser mesh of k-points may change the gradient by up to a quarter, or by 0.04 × 10²¹ V/m² where it is small.", "Where the asymmetry is near 1, Vzz's sign and axis say little.", "The remaining notes are on the crystal's structure and ground state.", "The magnetic order is undecided, since the lowest states are too close to rank with confidence.", "The crystal comes out as a metal with its U, which suits insulators: a U favours moments, and an order of charges or orbitals that would open a gap can be missed."]}, "run_times": {"this_property": ["r²SCAN+U single point with electric field gradients, 2 runs (8 atoms, spin-polarised): 66 s (1,120 k-points) and 3.4 min (2,304 k-points) on 16 vCPUs (Intel Xeon).", "r²SCAN+U single point (8 atoms, 480 k-points, spin-polarised): 69 s on 16 vCPUs (Intel Xeon).", "Together these used 90 vCPU-minutes."]}}